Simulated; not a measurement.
{"formula": "C4H10N8O6Sr", "space_group": "P-1", "property": "spin–orbit splittings at the band edges", "method": {"name": "r²SCAN with spin–orbit coupling", "program": "dft", "known_error": "In our tests on 11 semiconductors with no atom heavier than tellurium, r²SCAN's split-off energies were typically 5% under the measured ones (in Carrier and Wei, arXiv:cond-mat/0403409), while its gaps are usually too narrow, and its spin splittings have had only one test against measurement (Sakano et al., arXiv:1205.3005)."}, "notes": ["The bands, and so the gap, were made self-consistent with spin–orbit coupling, with no atom moved.", "The crystal has an inversion, which with time reversal keeps every level twofold, so no band's spins are split.", "Coordinates of k are in the reciprocal axes of the conventional cell.", "The remaining notes are on the crystal's structure and ground state.", "The gap in r²SCAN+rVV10 is typically 20 to 30% too narrow, by our tests."], "values": {"r²SCAN_gap_without_the_coupling_eV": 2.03, "r²SCAN_gap_with_the_coupling_eV": 2.03, "valence_top_at": "zone-boundary point k = (0, 0.5, 0)", "conduction_bottom_at": "zone-boundary point k = (0.5, 0.5, 0.5)", "valence_spin_splitting_meV": 0, "valence_spin_splitting_coefficient_α_eV_Å": 0, "conduction_spin_splitting_meV": 0, "conduction_spin_splitting_coefficient_α_eV_Å": 0}, "structure": {"cell": {"a": 7.349, "b": 7.444, "c": 11.478, "alpha": 71.66, "beta": 85.15, "gamma": 65.03}, "sites": [["Sr", "2i", 0.1905, 0.2148, 0.4673], ["C", "2i", 0.0096, 0.6945, 0.0546], ["C", "2i", 0.1165, 0.2543, 0.7676], ["C", "2i", 0.4112, 0.4006, 0.9134], ["C", "2i", 0.4406, 0.667, 0.2547], ["O", "2i", -0.0102, 0.0837, 0.3549], ["O", "2i", 0.1761, 0.5532, 0.5079], ["O", "2i", 0.2303, 0.1657, 0.6965], ["O", "2i", 0.3185, 0.7585, 0.3223], ["O", "2i", 0.3857, 0.1502, 0.2781], ["O", "2i", 0.4384, 0.8261, 0.5132], ["N", "2i", 0.0428, 0.5609, 0.2561], ["N", "2i", 0.1177, 0.5342, 0.1447], ["N", "2i", 0.1402, 0.1657, 0.8973], ["N", "2i", 0.2814, 0.932, 0.0676], ["N", "2i", 0.2916, 0.9795, 0.9532], ["N", "2i", 0.311, 0.5566, 0.8188], ["N", "2i", 0.401, 0.5169, 0.7129], ["N", "2i", 0.4315, 0.7464, 0.1266], ["H", "2i", 0.0305, 0.7165, 0.9577], ["H", "2i", 0.1014, 0.81, 0.7142], ["H", "2i", 0.0975, -0.0099, 0.318], ["H", "2i", 0.2333, 0.6228, 0.4365], ["H", "2i", 0.2522, 0.5328, 0.5808], ["H", "2i", 0.3245, 0.2726, 0.2066], ["H", "2i", 0.412, 0.7938, 0.4415], ["H", "2i", 0.3779, 0.3849, 0.0085], ["H", "2i", 0.4184, 0.7235, 0.5862], ["H", "2i", 0.4786, 0.9366, 0.7381]], "relaxed_in": "r²SCAN+rVV10", "starting_structure": "a measured one from the Crystallography Open Database"}, "ground_state": {"method": "r²SCAN+rVV10", "program": "dft", "energy_above_hull_meV_per_atom": 248, "magnetic_order": "none"}, "notes_on_the_results": {"notes": ["Without the coupling, neither edge is a threefold level that lies clear of the other bands, so no split-off energy is given."]}, "run_times": {"this_property": ["r²SCAN single point, 2 runs (58 atoms): 7 s (18 k-points) and 23 s (75 k-points) on 16 vCPUs (AMD EPYC).", "r²SCAN single point with band energies, 2 runs (58 atoms, 18 k-points): 45 s (bands at 92 k-points) and 55 s (bands at 67 k-points) on 16 vCPUs (AMD EPYC).", "r²SCAN+SOC single point with band energies (58 atoms, 18 k-points, with a search for the band edges over many further k-points): 39 s on 16 vCPUs (AMD EPYC).", "Together these used 45 vCPU-minutes."]}}